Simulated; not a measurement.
{"material": "amorphous Zr₀.₇Al₀.₃O₁.₈₅ on Ge", "family": "amorphous insulators on silicon, germanium and other cubic channels", "design": {"channel": "Ge", "host": "Zr", "guest": "Al", "share": 0.3, "nitrogen": 0}, "what": "one cell of amorphous Zr₀.₇Al₀.₃O₁.₈₅", "formula": "Al12Zr28O74", "method": "Quenched from the melt with the learned potential PET-MAD, which also gave the vibrations, and relaxed with its cell in r²SCAN (our DFT code). The gap with vibrations is from one snapshot, so its difference from the gap at rest is noisy. A gap is at Γ. It passes over one filled level for every 20 anions, and up to as many empty ones that are spread over fewer than ten atoms. The optical permittivity is from r²SCAN in VASP.", "check_against_measurements": {"summary": "This method failed its check, against internal photoemission from one group on 12 channels and photoemission from seven groups on silicon. Between channels, a change in the insulator's conduction edge over the channel's valence edge was 0.68 eV off (root mean square), where 0.5 was allowed and predicting no change gives 0.70. A change of insulator was 0.69 eV off for electrons, against 0.64, and 0.87 for holes, against 0.92. Without silica, both were about twice as far off as predicting no change. Against internal photoemission, the conduction edges of insulators other than silica lay 0.5 eV too low on silicon, on average, and 0.5 eV too high on germanium. Barriers for holes were 0.7 eV too high on average, and Al₂O₃'s and HfO₂'s on silicon 0.9 to 2.3 eV too high. Nine of the alloy channels weren't compared, SiGe among them. The channel's gap, which the barrier for electrons subtracts, is unchecked, as are the density, the permittivity and the bonds.", "properties": {}}, "caveats": ["By our own rule, a cell is partly crystallised if its cations' strongest Bragg peak is over half a perfect crystal's. Glassy ones have 0.15 to 0.4 of it, and some lie between.", "The hybrid's gaps of these glasses can miss those of real films by about 2 eV either way. Silica's is 9.9 eV against a measured 8.9 (Afanas'ev and Stesmans, 2000)."], "quench_ps": 14.1, "partly_crystallised": false, "density_g_cm3": 4.556, "optical_permittivity_zz": 3.918, "gap_ev": {"r2scan": 4.471, "hse06": 5.556, "dielectric_dependent_pbe0": 6.374, "dielectric_dependent_pbe0_with_vibrations": 6.124}, "cations": {"Al": {"anions_around": 4.417, "median_bond_angstrom": 1.8}, "Zr": {"anions_around": 6.464, "median_bond_angstrom": 2.133}}, "largest_force_left_ev_angstrom": 0.021, "structure_from_learned_potential": {"lattice_angstrom": [[11.45, 0.0, 0.0], [0.0, 11.45, 0.0], [0.0, 0.0, 11.45]], "sites_fractional": [["O", 0.637, 0.5885, 0.5292], ["Al", 0.1113, 0.7781, 0.0163], ["O", 0.0824, 0.0346, 0.7297], ["O", 0.3563, 0.1412, 0.0863], ["Zr", 0.9462, 0.6112, 0.1196], ["O", 0.6968, 0.7769, 0.6381], ["Zr", 0.6655, 0.6329, 0.7293], ["O", 0.749, 0.7178, 0.8698], ["Zr", 0.0351, 0.3064, 0.9881], ["O", 0.2008, 0.0834, 0.2969], ["O", 0.0629, 0.1211, 0.506], ["Zr", 0.7507, 0.1804, 0.069], ["O", 0.3348, 0.411, 0.6131], ["Zr", 0.2065, 0.0577, 0.121], ["O", 0.9024, 0.8742, 0.5294], ["O", 0.589, 0.3834, 0.4262], ["Zr", 0.1697, 0.28, 0.2976], ["Zr", 0.497, 0.4678, 0.5591], ["O", 0.1325, 0.5128, 0.6532], ["Zr", 0.3862, 0.3237, 0.0416], ["O", 0.2604, 0.9884, 0.5327], ["O", 0.9972, 0.251, 0.3201], ["O", 0.125, 0.2053, 0.1157], ["O", 0.1543, 0.8765, 0.1272], ["O", 0.5908, 0.3459, 0.6519], ["Zr", 0.5917, 0.3206, 0.8292], ["O", 0.7468, 0.35, 0.1671], ["O", 0.7387, 0.301, 0.9357], ["Zr", 0.9464, 0.4822, 0.6768], ["O", 0.8834, 0.0799, 0.6572], ["O", 0.8889, 0.8898, 0.784], ["Zr", 0.0247, 0.1997, 0.7221], ["O", 0.6389, 0.5187, 0.2604], ["O", 0.9724, 0.1821, 0.8884], ["O", 0.3932, 0.5544, 0.43], ["O", 0.5598, 0.383, 0.0689], ["O", 0.4764, 0.8421, 0.5675], ["Al", 0.8987, 0.7493, 0.8478], ["Zr", 0.3092, 0.1646, 0.568], ["O", 0.1136, 0.4074, 0.4258], ["O", 0.2085, 0.2339, 0.7024], ["Zr", 0.4469, 0.5775, 0.8963], ["Zr", 0.2383, 0.402, 0.7802], ["O", 0.181, 0.4195, 0.1892], ["Al", 0.9719, 0.9356, 0.6574], ["Al", 0.4739, 0.8653, 0.7288], ["Zr", 0.6401, 0.6962, 0.2005], ["O", 0.3004, 0.657, 0.2268], ["O", 0.5081, 0.2043, 0.9345], ["O", 0.9329, 0.3081, 0.6091], ["O", 0.7756, 0.6138, 0.1004], ["Al", 0.6166, 0.2019, 0.5956], ["O", 0.9073, 0.2292, 0.1134], ["O", 0.4091, 0.3257, 0.2198], ["Zr", 0.6211, 0.8216, 0.9637], ["Al", 0.7064, 0.0706, 0.3544], ["O", 0.5096, 0.7408, 0.829], ["O", 0.9668, 0.7409, 0.2468], ["O", 0.8121, 0.3388, 0.3862], ["Al", 0.8855, 0.3313, 0.2439], ["Al", 0.3151, 0.8312, 0.5456], ["O", 0.2391, 0.0163, 0.9443], ["Zr", 0.1642, 0.6853, 0.7237], ["Zr", 0.2323, 0.5167, 0.502], ["O", 0.4197, 0.3917, 0.8533], ["O", 0.666, 0.1673, 0.7397], ["O", 0.6081, 0.9324, 0.7977], ["O", 0.3571, 0.5097, 0.0402], ["O", 0.962, 0.7472, 0.9896], ["O", 0.6973, 0.8362, 0.122], ["O", 0.5256, 0.7371, 0.3319], ["O", 0.4753, 0.1554, 0.5716], ["Zr", 0.5765, 0.3397, 0.2536], ["Al", 0.2467, 0.5466, 0.1374], ["O", 0.7862, 0.5062, 0.7224], ["O", 0.549, 0.671, 0.0429], ["O", 0.2968, 0.8044, 0.3906], ["O", 0.0472, 0.3771, 0.805], ["O", 0.2514, 0.6804, 0.5663], ["Zr", 0.74, 0.5081, 0.4088], ["O", 0.8615, 0.05, 0.3441], ["Al", 0.1454, 0.0181, 0.4263], ["Al", 0.3861, 0.685, 0.346], ["O", 0.3889, 0.0047, 0.7681], ["Zr", 0.1482, 0.7648, 0.2816], ["O", 0.486, 0.9216, 0.0161], ["Zr", 0.4205, 0.0519, 0.9384], ["O", 0.6204, 0.5005, 0.8826], ["O", 0.1166, 0.622, 0.384], ["O", 0.0978, 0.8374, 0.6638], ["O", 0.2781, 0.5756, 0.8231], ["Zr", 0.6291, 0.7846, 0.4816], ["O", 0.218, 0.331, 0.9462], ["O", 0.9062, 0.534, 0.5024], ["Zr", 0.7583, 0.0238, 0.7902], ["O", 0.9281, 0.4877, 0.2612], ["O", 0.1292, 0.641, 0.0929], ["O", 0.7497, 0.0412, 0.9625], ["O", 0.711, 0.1531, 0.4859], ["Zr", 0.8812, 0.8661, 0.3674], ["O", 0.6862, 0.9224, 0.3887], ["O", 0.2854, 0.2552, 0.4296], ["Al", 0.0091, 0.5142, 0.3894], ["O", 0.925, 0.4546, 0.0218], ["O", 0.5009, 0.5636, 0.7067], ["Zr", 0.9015, 0.1922, 0.4695], ["O", 0.9832, 0.6461, 0.7647], ["O", 0.7575, 0.703, 0.3612], ["O", 0.1731, 0.7927, 0.881], ["Zr", 0.2144, 0.9404, 0.7846], ["O", 0.6528, 0.1552, 0.2325], ["O", 0.318, 0.8152, 0.7083], ["Zr", 0.7226, 0.4614, 0.0277], ["O", 0.0697, 0.8979, 0.3714]]}, "structure_after_r2scan": {"lattice_angstrom": [[11.794, 0.069, -0.168], [0.069, 11.089, 0.129], [-0.168, 0.129, 11.325]], "sites_fractional": [["O", 0.6086, 0.5985, 0.5246], ["Al", 0.1057, 0.782, 0.0085], ["O", 0.0644, 0.0221, 0.7597], ["O", 0.3523, 0.1546, 0.0884], ["Zr", 0.9448, 0.6113, 0.1089], ["O", 0.6847, 0.7753, 0.6459], ["Zr", 0.6525, 0.6155, 0.7176], ["O", 0.7514, 0.6812, 0.8725], ["Zr", 0.0145, 0.3139, 0.9783], ["O", 0.1876, 0.0771, 0.294], ["O", 0.0558, 0.1158, 0.5188], ["Zr", 0.741, 0.1815, 0.0551], ["O", 0.3307, 0.3896, 0.6049], ["Zr", 0.2006, 0.0659, 0.1149], ["O", 0.8999, 0.8558, 0.5389], ["O", 0.6067, 0.3645, 0.4574], ["Zr", 0.1552, 0.2763, 0.2972], ["Zr", 0.486, 0.4627, 0.5535], ["O", 0.1307, 0.5133, 0.6467], ["Zr", 0.3857, 0.3427, 0.0902], ["O", 0.2596, 0.9969, 0.5483], ["O", 0.9878, 0.2411, 0.3208], ["O", 0.1147, 0.2147, 0.1147], ["O", 0.1383, 0.8845, 0.1215], ["O", 0.5899, 0.3647, 0.6685], ["Zr", 0.5841, 0.3049, 0.8373], ["O", 0.7497, 0.3653, 0.1561], ["O", 0.7329, 0.3182, 0.9299], ["Zr", 0.9529, 0.4858, 0.6619], ["O", 0.8827, 0.0767, 0.6494], ["O", 0.8766, 0.8786, 0.7778], ["Zr", 0.0233, 0.1935, 0.7162], ["O", 0.6419, 0.52, 0.2923], ["O", 0.9588, 0.186, 0.8785], ["O", 0.3835, 0.5567, 0.4233], ["O", 0.556, 0.3906, 0.0757], ["O", 0.4714, 0.8519, 0.574], ["Al", 0.8901, 0.7351, 0.8425], ["Zr", 0.3218, 0.1802, 0.5769], ["O", 0.1142, 0.4029, 0.4241], ["O", 0.2078, 0.2149, 0.7169], ["Zr", 0.4409, 0.5693, 0.8858], ["Zr", 0.2306, 0.39, 0.7925], ["O", 0.2386, 0.4116, 0.1968], ["Al", 0.9685, 0.9293, 0.6619], ["Al", 0.4733, 0.8704, 0.7374], ["Zr", 0.648, 0.6971, 0.2169], ["O", 0.2979, 0.6818, 0.2167], ["O", 0.5608, 0.1661, 0.9589], ["O", 0.9287, 0.3099, 0.6003], ["O", 0.7824, 0.6084, 0.1335], ["Al", 0.6222, 0.2318, 0.577], ["O", 0.8993, 0.2343, 0.1025], ["O", 0.4463, 0.315, 0.2522], ["Zr", 0.6268, 0.8129, 0.963], ["Al", 0.7117, 0.0654, 0.3509], ["O", 0.5091, 0.7353, 0.8337], ["O", 0.9692, 0.7315, 0.2547], ["O", 0.809, 0.3499, 0.3723], ["Al", 0.8847, 0.3307, 0.2332], ["Al", 0.3152, 0.8357, 0.5509], ["O", 0.2481, 0.0179, 0.9465], ["Zr", 0.1633, 0.6889, 0.722], ["Zr", 0.2308, 0.5159, 0.5004], ["O", 0.4109, 0.3648, 0.8669], ["O", 0.6672, 0.1697, 0.7248], ["O", 0.6121, 0.9279, 0.805], ["O", 0.3597, 0.5275, 0.041], ["O", 0.9598, 0.7517, 0.9824], ["O", 0.6985, 0.8368, 0.1224], ["O", 0.5203, 0.7438, 0.3297], ["O", 0.4822, 0.1796, 0.564], ["Zr", 0.6099, 0.3413, 0.2681], ["Al", 0.2502, 0.5598, 0.136], ["O", 0.7829, 0.5162, 0.6495], ["O", 0.5806, 0.6454, 0.0471], ["O", 0.2957, 0.8163, 0.393], ["O", 0.0422, 0.3746, 0.7911], ["O", 0.253, 0.6823, 0.5688], ["Zr", 0.7478, 0.5144, 0.4456], ["O", 0.8612, 0.0396, 0.3492], ["Al", 0.1445, 0.0213, 0.4376], ["Al", 0.3823, 0.6966, 0.3414], ["O", 0.3979, 0.0158, 0.7771], ["Zr", 0.1449, 0.7778, 0.2815], ["O", 0.4872, 0.9041, 0.0165], ["Zr", 0.4286, 0.053, 0.9535], ["O", 0.6064, 0.4953, 0.8654], ["O", 0.1331, 0.6177, 0.3709], ["O", 0.1015, 0.8438, 0.6538], ["O", 0.2779, 0.5683, 0.8169], ["Zr", 0.6144, 0.7918, 0.4877], ["O", 0.1927, 0.3541, 0.9559], ["O", 0.924, 0.5417, 0.4808], ["Zr", 0.7582, 0.0245, 0.7835], ["O", 0.9735, 0.4653, 0.2316], ["O", 0.1257, 0.6391, 0.0878], ["O", 0.7679, 0.0387, 0.9564], ["O", 0.7139, 0.1531, 0.4795], ["Zr", 0.8822, 0.8539, 0.3761], ["O", 0.6845, 0.9163, 0.384], ["O", 0.2705, 0.2356, 0.4246], ["Al", 0.0197, 0.5173, 0.3696], ["O", 0.9136, 0.472, 0.9963], ["O", 0.4802, 0.5673, 0.6957], ["Zr", 0.8968, 0.1871, 0.4682], ["O", 0.9824, 0.6421, 0.7602], ["O", 0.7565, 0.6996, 0.3784], ["O", 0.1717, 0.7974, 0.877], ["Zr", 0.2191, 0.9545, 0.781], ["O", 0.669, 0.1553, 0.2261], ["O", 0.3191, 0.8199, 0.7156], ["Zr", 0.706, 0.4871, 0.0218], ["O", 0.0678, 0.8963, 0.3847]]}, "run_times": ["r²SCAN and HSE06 on the channel's crystal in our DFT code (8 atoms): 44 s on 16 vCPUs (Intel Xeon).", "melt, quench and vibrations of the glass with PET-MAD, 6 runs (114 atoms): 1,701 to 1,749 s each on 4 vCPUs (AMD EPYC).", "r²SCAN relaxation of the glass in our DFT code, 6 runs (114 atoms): 88 to 669 s each on 16 vCPUs (AMD EPYC).", "levels of the glass in our DFT code, once with HSE06 and twice with dielectric-dependent PBE0, 6 runs (114 atoms): 209 to 320 s each on 16 vCPUs (AMD EPYC).", "melt and quench of the insulator on the channel with PET-MAD, 10 runs (235 atoms): 766 to 2,426 s each on 16 vCPUs (AMD EPYC, Intel Xeon).", "r²SCAN relaxation of the stack in our DFT code, 10 runs (235 atoms): 238 to 971 s each on 16 vCPUs (AMD EPYC, Intel Xeon)."]}